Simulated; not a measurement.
{"material": "amorphous Be₀.₅Hf₀.₅O₀.₉₁N₀.₃₉ on monolayer MoS₂", "family": "amorphous insulators on monolayer channels", "design": {"channel": "MoS2", "host": "Hf", "guest": "Be", "share": 0.5, "nitrogen": 0.3}, "what": "one periodic stack of amorphous Be₀.₅Hf₀.₅O₀.₉₁N₀.₃₉ and monolayer MoS₂, with two interfaces", "formula": "Be29Hf29Mo12H8N24O55S24", "method": "A stack is periodic, with one perfect trigonal prismatic sheet of 12 formula units between the two faces of a film of the insulator. The film was melted and quenched alone by the learned potential PET-MAD, with every mass set to 25 u, and four hydrogens on each face, which extra anions balance (two H₂O in an oxide). Restraints kept it within 21 Å, the anions apart, and each hydrogen on an anion near its face. That potential, with D3's dispersion, laid the sheet on the film and set the stack's height. Then r²SCAN+rVV10 relaxed its atoms for up to about eight steps at Γ, and r²SCAN at one other k-point lined up the sheet and the film's middle by the potentials at their atoms. The insulator's edges are medians over 6 cells of the glass alone, which PET-MAD quenched and r²SCAN relaxed. They are from PBE0 with 1/ε∞ of exact exchange, in one snapshot of PET-MAD's zero-point and 300 K vibrations. The sheet is cut from the 2H crystal, as r²SCAN+rVV10 relaxes that. Its edges are the free sheet's in HSE06, each moved as spin–orbit coupling moves r²SCAN's. The code is our DFT code, but for the crystal, the spin–orbit shifts and the glass's ε∞, which are VASP's.", "check_against_measurements": {"summary": "This method failed its check, against 20 barriers for holes by photoemission on MoS₂ and WS₂ of one or more layers. A change of insulator was 1.31 eV off (root mean square), where 0.5 was allowed and predicting no change gives 1.28. The values were 1.0 eV off, and the worst, one each of TiO₂ and ZnO, 2.5 eV. Three changes of channel on silica were 0.95 eV off, against 0.57. Six conduction edges by internal photoemission were from 0.4 eV too low to 1.4 eV too high. These figures are from before hydrogen was tethered to the anions in the melt. The channel's gap, which the barrier for electrons subtracts, is unchecked, as are the density, the permittivity and the bonds.", "properties": {}}, "caveats": ["The barriers rest on the dipoles of the film's faces, which the potential and the assumed amount of hydrogen set, and the standard errors leave that out. The potential feels no long-range field, and nothing keeps a film unpolarised. So a stack's barriers are for the film's middle, between faces whose own can differ by 2 eV. An insulator that is grown on a sheet may meet it quite differently, and its screening of the sheet's gap isn't included.", "A stack has a gap if r²SCAN gives it over 0.3 eV at its one k-point. The others are averaged in, and the mean is unsound if they are the majority.", "By our own rule, a cell is partly crystallised if its cations' strongest Bragg peak is over half a perfect crystal's. Glassy ones have 0.15 to 0.4 of it, and some lie between.", "The hybrid's gaps of these glasses can miss those of real films by about 2 eV either way. Silica's is 9.9 eV against a measured 8.9 (Afanas'ev and Stesmans, 2000).", "The quick quench leaves defects in some films, such as molecules of water, or silicon with under four anions."], "against_photoemission": "This very pair wasn't compared. In the check's Hf₀.₆₄Al₀.₃₆O₁.₈₂ on multilayer MoS₂, the barrier for holes is 0.34 eV below one group's measured value. In the check's HfO₂ on multilayer MoS₂, the barrier for holes is 0.19 eV above the median of 2 series of measurements (whose values span 0.2 eV). Nitrogen moves the valence edge, and this design may miss by another amount.", "this_stack": {"electron_barrier_ev": 2.312, "hole_barrier_ev": 0.385, "r2scan_gap_at_one_k_point_ev": 0.886}, "mean_of_all_stacks": {"electron_barrier_ev": 2.311, "hole_barrier_ev": 0.383, "percent_with_a_gap": 100.0}, "partly_crystallised": false, "strongest_bragg_peak_of_the_cations": 0.17, "closest_pair_across_without_hydrogen": {"atoms": "S–Be", "angstrom": 2.63}, "hydrogens_on_no_anion": 0, "oxygens_with_two_or_more_hydrogens": 0, "quench_ps": 15.0, "structure_from_learned_potential": {"lattice_angstrom": [[11.0, 0.0, 0.0], [-5.5, 9.526, 0.0], [0.0, 0.0, 23.047]], "sites_fractional": [["Mo", 0.18, 0.6616, 0.0557], ["S", 0.8447, 0.3282, 0.9895], ["S", 0.848, 0.3305, 0.1246], ["Mo", 0.3461, 0.9957, 0.0565], ["S", 0.0117, 0.6626, 0.9892], ["S", 0.015, 0.663, 0.1236], ["Mo", 0.1783, 0.1612, 0.0565], ["S", 0.847, 0.8299, 0.9904], ["S", 0.8457, 0.8275, 0.1255], ["Mo", 0.3437, 0.4937, 0.0555], ["S", 0.0098, 0.159, 0.9899], ["S", 0.0133, 0.1634, 0.1247], ["Mo", 0.5127, 0.8302, 0.0574], ["S", 0.1781, 0.4941, 0.9876], ["S", 0.1788, 0.4934, 0.1224], ["Mo", 0.5127, 0.3287, 0.0565], ["S", 0.1777, 0.9935, 0.9894], ["S", 0.1792, 0.9964, 0.1241], ["Mo", 0.6794, 0.6618, 0.0571], ["S", 0.3447, 0.3269, 0.9886], ["S", 0.3454, 0.3293, 0.1236], ["Mo", 0.8459, 0.9944, 0.0585], ["S", 0.5117, 0.6636, 0.9904], ["S", 0.51, 0.6606, 0.1234], ["Mo", 0.681, 0.1625, 0.0582], ["S", 0.3478, 0.8306, 0.9886], ["S", 0.3458, 0.8299, 0.1236], ["Mo", 0.846, 0.495, 0.057], ["S", 0.5156, 0.1622, 0.9902], ["S", 0.512, 0.1626, 0.1248], ["Mo", 0.0123, 0.8289, 0.0573], ["S", 0.6796, 0.4953, 0.9894], ["S", 0.6791, 0.4949, 0.1245], ["Mo", 0.012, 0.3281, 0.0561], ["S", 0.6814, 0.9956, 0.9917], ["S", 0.6792, 0.9953, 0.1257], ["Be", 0.9924, 0.4503, 0.3559], ["Hf", 0.7365, 0.8999, 0.6945], ["Be", 0.5119, 0.2091, 0.3466], ["O", 0.0749, 0.7532, 0.4541], ["Be", 0.8647, 0.0744, 0.4811], ["Hf", 0.3337, 0.1189, 0.4523], ["Hf", 0.5194, 0.0552, 0.6388], ["Hf", 0.2934, 0.5884, 0.2822], ["N", 0.0986, 0.0433, 0.6586], ["O", 0.5736, 0.1399, 0.5578], ["O", 0.4124, 0.4082, 0.6922], ["N", 0.1333, 0.0745, 0.3055], ["Hf", 0.0011, 0.1058, 0.5993], ["Be", 0.6006, 0.5428, 0.8439], ["Hf", 0.4165, 0.7998, 0.7645], ["O", 0.8545, 0.8281, 0.4347], ["N", 0.5628, 0.6371, 0.537], ["O", 0.8581, 0.9958, 0.8336], ["N", 0.5811, 0.5986, 0.3993], ["Hf", 0.6126, 0.743, 0.3338], ["Hf", 0.1896, 0.9266, 0.6329], ["Be", 0.1141, 0.7087, 0.2327], ["O", 0.0428, 0.7184, 0.6347], ["N", 0.4386, 0.4432, 0.831], ["N", 0.9722, 0.6007, 0.7362], ["O", 0.2995, 0.7153, 0.4359], ["N", 0.6326, 0.7008, 0.6542], ["O", 0.143, 0.8788, 0.7239], ["O", 0.0156, 0.8217, 0.8439], ["N", 0.3295, 0.866, 0.8244], ["O", 0.4576, 0.2451, 0.288], ["Be", 0.5142, 0.2413, 0.5681], ["Be", 0.2209, 0.4069, 0.4219], ["N", 0.0025, 0.804, 0.3446], ["N", 0.1079, 0.5803, 0.536], ["Be", 0.9983, 0.6058, 0.584], ["O", 0.3945, 0.2306, 0.5232], ["O", 0.1261, 0.0033, 0.4329], ["O", 0.9764, 0.0521, 0.5143], ["Hf", 0.8328, 0.4586, 0.7924], ["Hf", 0.4629, 0.643, 0.4593], ["N", 0.6306, 0.0558, 0.8614], ["O", 0.7362, 0.5329, 0.6664], ["O", 0.1384, 0.5983, 0.3357], ["O", 0.2646, 0.9364, 0.3619], ["Hf", 0.7964, 0.6438, 0.3933], ["Be", 0.4113, 0.5618, 0.8069], ["O", 0.1689, 0.9281, 0.5423], ["O", 0.8789, 0.8608, 0.7359], ["O", 0.2139, 0.2657, 0.5893], ["O", 0.8719, 0.0938, 0.6673], ["Hf", 0.2927, 0.2763, 0.3253], ["Be", 0.228, 0.5662, 0.6843], ["Be", 0.0194, 0.6469, 0.3278], ["Hf", 0.8378, 0.7934, 0.8198], ["O", 0.6397, 0.2624, 0.7921], ["N", 0.7143, 0.4846, 0.4525], ["O", 0.4894, 0.0292, 0.731], ["O", 0.7244, 0.0471, 0.5085], ["Hf", 0.4533, 0.0804, 0.8211], ["Be", 0.9033, 0.5795, 0.6721], ["O", 0.1878, 0.8738, 0.2484], ["O", 0.893, 0.3066, 0.7655], ["O", 0.2097, 0.6462, 0.2247], ["Be", 0.2098, 0.5885, 0.3952], ["O", 0.506, 0.6421, 0.2597], ["O", 0.0646, 0.4345, 0.4206], ["Hf", 0.9109, 0.3052, 0.6759], ["O", 0.1241, 0.42, 0.7099], ["O", 0.2847, 0.4533, 0.4839], ["O", 0.3134, 0.5298, 0.3782], ["O", 0.6407, 0.3998, 0.5735], ["N", 0.8179, 0.3413, 0.51], ["O", 0.8954, 0.6422, 0.5386], ["N", 0.6899, 0.2405, 0.6711], ["O", 0.9673, 0.6385, 0.2624], ["Hf", 0.2863, 0.2075, 0.6966], ["Be", 0.0495, 0.9614, 0.7255], ["O", 0.3642, 0.1443, 0.8796], ["Hf", 0.9793, 0.0, 0.3764], ["N", 0.9028, 0.4595, 0.6241], ["N", 0.3787, 0.1476, 0.6303], ["Be", 0.7085, 0.4045, 0.512], ["N", 0.1017, 0.2657, 0.8488], ["Hf", 0.0944, 0.4286, 0.8011], ["Hf", 0.2603, 0.7959, 0.5149], ["Be", 0.5607, 0.435, 0.421], ["O", 0.6541, 0.9376, 0.7625], ["Be", 0.728, 0.3894, 0.6336], ["O", 0.8684, 0.8439, 0.5819], ["N", 0.8884, 0.1158, 0.414], ["Be", 0.1572, 0.9277, 0.3089], ["N", 0.2583, 0.7145, 0.7096], ["Be", 0.8994, 0.7196, 0.2878], ["O", 0.2644, 0.3941, 0.2714], ["O", 0.2922, 0.5933, 0.8101], ["Be", 0.7257, 0.0081, 0.8199], ["O", 0.3035, 0.568, 0.6238], ["Hf", 0.7661, 0.1114, 0.3487], ["Hf", 0.4275, 0.9083, 0.3809], ["N", 0.9916, 0.2904, 0.5875], ["O", 0.3962, 0.98, 0.463], ["Hf", 0.494, 0.7256, 0.5997], ["Hf", 0.976, 0.8566, 0.5079], ["Be", 0.7089, 0.1764, 0.5243], ["Hf", 0.2911, 0.2441, 0.8356], ["Hf", 0.1857, 0.436, 0.561], ["Hf", 0.1175, 0.7374, 0.8062], ["O", 0.9096, 0.5301, 0.374], ["Hf", 0.5922, 0.5541, 0.722], ["O", 0.7469, 0.6717, 0.3066], ["Be", 0.5944, 0.9203, 0.4848], ["O", 0.5802, 0.8563, 0.4209], ["O", 0.1107, 0.1088, 0.7699], ["Be", 0.3131, 0.2099, 0.5794], ["Hf", 0.7153, 0.632, 0.5863], ["Be", 0.1184, 0.8544, 0.399], ["O", 0.1515, 0.2597, 0.3897], ["O", 0.3678, 0.1789, 0.7678], ["O", 0.6691, 0.6902, 0.878], ["O", 0.7847, 0.9428, 0.3227], ["N", 0.4395, 0.2764, 0.394], ["O", 0.5209, 0.6728, 0.7623], ["O", 0.4637, 0.8051, 0.5208], ["O", 0.3367, 0.8743, 0.5984], ["Hf", 0.9474, 0.521, 0.4676], ["Be", 0.6247, 0.1885, 0.7342], ["Be", 0.9179, 0.3798, 0.5673], ["Be", 0.0091, 0.2723, 0.392], ["O", 0.9322, 0.2975, 0.3321], ["O", 0.5944, 0.9184, 0.6385], ["N", 0.5799, 0.1072, 0.3563], ["Be", 0.0064, 0.1152, 0.8149], ["N", 0.7231, 0.5757, 0.7958], ["N", 0.0093, 0.5335, 0.8426], ["O", 0.4436, 0.7823, 0.3203], ["Be", 0.111, 0.7155, 0.6989], ["H", 0.4746, 0.2262, 0.249], ["H", 0.5286, 0.5795, 0.2393], ["H", 0.2781, 0.9309, 0.2309], ["H", 0.0953, 0.0725, 0.2649], ["H", 0.6982, 0.1461, 0.8826], ["H", 0.0716, 0.2719, 0.8902], ["H", 0.5853, 0.9836, 0.8937], ["H", 0.6277, 0.71, 0.911]]}, "structure_after_r2scan": {"lattice_angstrom": [[11.0, 0.0, 0.0], [-5.5, 9.526, 0.0], [0.0, 0.0, 23.047]], "sites_fractional": [["Mo", 0.2021, 0.6664, 0.0568], ["S", 0.8665, 0.3322, 0.9897], ["S", 0.8696, 0.3349, 0.1259], ["Mo", 0.368, 0.0003, 0.0572], ["S", 0.0348, 0.6672, 0.9894], ["S", 0.0366, 0.667, 0.1244], ["Mo", 0.2016, 0.1665, 0.0574], ["S", 0.8685, 0.8341, 0.9908], ["S", 0.8684, 0.8317, 0.1268], ["Mo", 0.3661, 0.4979, 0.0572], ["S", 0.0323, 0.1635, 0.9908], ["S", 0.0364, 0.1681, 0.1261], ["Mo", 0.5341, 0.8345, 0.0591], ["S", 0.2003, 0.4986, 0.9887], ["S", 0.2008, 0.4985, 0.1241], ["Mo", 0.5347, 0.3334, 0.0572], ["S", 0.2002, 0.9987, 0.9896], ["S", 0.2021, 0.0016, 0.125], ["Mo", 0.7019, 0.6666, 0.0581], ["S", 0.3672, 0.3325, 0.9892], ["S", 0.3681, 0.333, 0.1253], ["Mo", 0.8681, 0.9989, 0.0596], ["S", 0.5332, 0.668, 0.9921], ["S", 0.5331, 0.6648, 0.1253], ["Mo", 0.702, 0.1671, 0.059], ["S", 0.3696, 0.8343, 0.9895], ["S", 0.3663, 0.8336, 0.1254], ["Mo", 0.8681, 0.4999, 0.0574], ["S", 0.5366, 0.1667, 0.9903], ["S", 0.5336, 0.167, 0.1258], ["Mo", 0.035, 0.8336, 0.058], ["S", 0.7017, 0.5009, 0.9895], ["S", 0.7012, 0.4992, 0.1254], ["Mo", 0.0341, 0.3328, 0.0572], ["S", 0.7028, 0.9996, 0.9924], ["S", 0.7012, 0.0003, 0.1274], ["Be", 0.9851, 0.4514, 0.3548], ["Hf", 0.7337, 0.9001, 0.693], ["Be", 0.5033, 0.2064, 0.3465], ["O", 0.065, 0.7514, 0.4529], ["Be", 0.8568, 0.0753, 0.4808], ["Hf", 0.3282, 0.116, 0.4527], ["Hf", 0.5144, 0.0548, 0.6402], ["Hf", 0.2871, 0.584, 0.2825], ["N", 0.0922, 0.0404, 0.6572], ["O", 0.5694, 0.1389, 0.5592], ["O", 0.4063, 0.4057, 0.693], ["N", 0.1277, 0.0731, 0.306], ["Hf", 0.9953, 0.1041, 0.5976], ["Be", 0.5971, 0.5454, 0.843], ["Hf", 0.4144, 0.7999, 0.7638], ["O", 0.8492, 0.8309, 0.4337], ["N", 0.5525, 0.6338, 0.5375], ["O", 0.8572, 0.9959, 0.8335], ["N", 0.5739, 0.5968, 0.3987], ["Hf", 0.6072, 0.7434, 0.3343], ["Hf", 0.1839, 0.9252, 0.6326], ["Be", 0.1098, 0.7063, 0.2343], ["O", 0.0393, 0.7163, 0.6347], ["N", 0.4336, 0.4439, 0.8336], ["N", 0.9693, 0.5997, 0.7359], ["O", 0.2912, 0.7114, 0.4346], ["N", 0.6256, 0.6995, 0.6534], ["O", 0.1383, 0.8777, 0.7235], ["O", 0.0138, 0.8232, 0.8433], ["N", 0.3266, 0.8655, 0.8245], ["O", 0.4479, 0.2425, 0.288], ["Be", 0.5092, 0.2396, 0.5688], ["Be", 0.2107, 0.4025, 0.4206], ["N", 0.9975, 0.8024, 0.3439], ["N", 0.1027, 0.5792, 0.535], ["Be", 0.993, 0.6042, 0.5836], ["O", 0.3905, 0.2275, 0.5236], ["O", 0.1209, 0.002, 0.4327], ["O", 0.9706, 0.0525, 0.5116], ["Hf", 0.828, 0.4577, 0.7921], ["Hf", 0.4568, 0.6395, 0.4603], ["N", 0.6291, 0.0546, 0.8617], ["O", 0.733, 0.5344, 0.6659], ["O", 0.1312, 0.5985, 0.3348], ["O", 0.2589, 0.9376, 0.3623], ["Hf", 0.7922, 0.6455, 0.3931], ["Be", 0.4045, 0.5597, 0.8069], ["O", 0.1631, 0.9274, 0.5417], ["O", 0.8746, 0.8593, 0.735], ["O", 0.2085, 0.2635, 0.5877], ["O", 0.868, 0.0944, 0.6659], ["Hf", 0.2849, 0.2758, 0.3255], ["Be", 0.2243, 0.5655, 0.6837], ["Be", 0.0124, 0.6485, 0.3276], ["Hf", 0.8358, 0.7935, 0.8186], ["O", 0.6358, 0.2629, 0.7932], ["N", 0.7109, 0.4871, 0.4529], ["O", 0.4883, 0.0299, 0.7324], ["O", 0.7161, 0.0436, 0.5087], ["Hf", 0.4508, 0.0803, 0.8223], ["Be", 0.9003, 0.579, 0.6712], ["O", 0.1864, 0.8721, 0.2492], ["O", 0.8876, 0.3043, 0.7656], ["O", 0.2028, 0.6415, 0.2241], ["Be", 0.2021, 0.5857, 0.3939], ["O", 0.4991, 0.6366, 0.2606], ["O", 0.0567, 0.4335, 0.4195], ["Hf", 0.906, 0.3044, 0.6754], ["O", 0.1185, 0.4204, 0.7094], ["O", 0.2762, 0.4497, 0.4819], ["O", 0.301, 0.5222, 0.3754], ["O", 0.6347, 0.3991, 0.5735], ["N", 0.8111, 0.3389, 0.5094], ["O", 0.8914, 0.6437, 0.5391], ["N", 0.6849, 0.242, 0.672], ["O", 0.9609, 0.6388, 0.2614], ["Hf", 0.2798, 0.2048, 0.6977], ["Be", 0.0439, 0.9589, 0.7236], ["O", 0.3637, 0.1471, 0.8811], ["Hf", 0.9737, 0.0066, 0.3784], ["N", 0.8977, 0.4581, 0.6235], ["N", 0.3727, 0.1449, 0.6307], ["Be", 0.7022, 0.403, 0.5118], ["N", 0.0991, 0.2653, 0.8483], ["Hf", 0.0889, 0.4267, 0.8005], ["Hf", 0.2542, 0.7939, 0.5147], ["Be", 0.5566, 0.4339, 0.4208], ["O", 0.6534, 0.9353, 0.7623], ["Be", 0.7238, 0.3893, 0.6332], ["O", 0.8611, 0.8461, 0.581], ["N", 0.876, 0.1178, 0.4134], ["Be", 0.1515, 0.9281, 0.3092], ["N", 0.2571, 0.7161, 0.7088], ["Be", 0.8936, 0.7205, 0.2876], ["O", 0.2586, 0.3902, 0.2693], ["O", 0.2857, 0.5918, 0.8096], ["Be", 0.725, 0.0081, 0.8194], ["O", 0.2959, 0.5646, 0.6232], ["Hf", 0.758, 0.1116, 0.3459], ["Hf", 0.4185, 0.904, 0.3802], ["N", 0.9869, 0.2892, 0.5866], ["O", 0.3914, 0.9775, 0.4627], ["Hf", 0.4852, 0.7256, 0.6004], ["Hf", 0.9703, 0.8563, 0.5074], ["Be", 0.7024, 0.1742, 0.5245], ["Hf", 0.2895, 0.2446, 0.8359], ["Hf", 0.1809, 0.4335, 0.5601], ["Hf", 0.1145, 0.7373, 0.8055], ["O", 0.9023, 0.5297, 0.373], ["Hf", 0.588, 0.5536, 0.721], ["O", 0.7418, 0.6744, 0.3067], ["Be", 0.5858, 0.9176, 0.4841], ["O", 0.5722, 0.8534, 0.4201], ["O", 0.1072, 0.1091, 0.7683], ["Be", 0.3077, 0.2077, 0.5795], ["Hf", 0.7089, 0.6314, 0.5858], ["Be", 0.1112, 0.8552, 0.3988], ["O", 0.1379, 0.2533, 0.3893], ["O", 0.3646, 0.1782, 0.7685], ["O", 0.6683, 0.6921, 0.8777], ["O", 0.7825, 0.9439, 0.3233], ["N", 0.4333, 0.2747, 0.3945], ["O", 0.5147, 0.6692, 0.7626], ["O", 0.456, 0.8011, 0.52], ["O", 0.3328, 0.8724, 0.5977], ["Hf", 0.9402, 0.519, 0.4669], ["Be", 0.6207, 0.1892, 0.7351], ["Be", 0.9114, 0.377, 0.5667], ["Be", 0.9971, 0.2725, 0.3911], ["O", 0.9254, 0.2988, 0.331], ["O", 0.5885, 0.9177, 0.6394], ["N", 0.5714, 0.1039, 0.3554], ["Be", 0.0049, 0.1149, 0.8142], ["N", 0.7188, 0.5765, 0.7951], ["N", 0.0034, 0.5321, 0.8431], ["O", 0.437, 0.7801, 0.319], ["Be", 0.1082, 0.7149, 0.6985], ["H", 0.4584, 0.2171, 0.2491], ["H", 0.5205, 0.5696, 0.2434], ["H", 0.2824, 0.9244, 0.2364], ["H", 0.0851, 0.0703, 0.2662], ["H", 0.6973, 0.1459, 0.8822], ["H", 0.0669, 0.2691, 0.8895], ["H", 0.588, 0.9829, 0.8945], ["H", 0.6195, 0.7144, 0.9068]]}, "definitions": "The barrier for holes is the channel's valence edge less the insulator's, and that for electrons is the insulator's conduction edge less the channel's. By our own rule, the glass's valence edge passes over one filled level for every 20 anions, which in oxides usually puts it 0.2 to 0.7 eV under the highest, and with nitrogen can put it further. Its conduction edge passes over up to as many empty levels that are spread over fewer than ten atoms.", "run_times": ["r²SCAN and HSE06 on the channel in our DFT code, 2 runs (3 to 12 atoms): 8 to 30 s each on 16 vCPUs (AMD EPYC, Intel Xeon).", "melt, quench and vibrations of the glass with PET-MAD, 6 runs (120 atoms): 2,384 to 2,789 s each on 4 vCPUs (AMD EPYC).", "r²SCAN relaxation of the glass in our DFT code, 6 runs (120 atoms): 161 to 2,088 s each on 16 vCPUs (AMD EPYC, Intel Xeon).", "levels of the glass in our DFT code, once with HSE06 and twice with dielectric-dependent PBE0, 6 runs (120 atoms): 482 to 999 s each on 16 vCPUs (AMD EPYC, Intel Xeon).", "melt and quench of the film with PET-MAD, 16 runs (145 atoms): 2,393 to 2,933 s each on 4 vCPUs (AMD EPYC).", "relaxation of the sheet on the film with PET-MAD and D3, 16 runs (181 atoms): 491 to 1,113 s each on 4 vCPUs (AMD EPYC).", "r²SCAN+rVV10 relaxation of the stack in our DFT code, 16 runs (181 atoms): 78 to 226 s each on 16 vCPUs (AMD EPYC, Intel Xeon)."]}